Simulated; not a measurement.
{"material": "amorphous HfO₂", "defect": "Zr in place of Hf", "method": "These results are calculated by density functional theory, in the hybrid HSE06 unless a key names another functional. The film is modelled by 6 periodic cells, with no surface, which were chosen from 12 for a low energy and a wide gap. First the learned potential PET-MAD-S 1.6 quenched them from the melt at about 70 K/ps, with springs to keep hot anions from pairing. r²SCAN then aged each by keeping whichever of over 100 local disturbances lowered it, and r²SCAN+rVV10 relaxed it to zero stress. Plain r²SCAN then relaxed its atoms once more. Each site is a random Hf atom of a cell. The film only relaxes about the defect, and isn't melted or annealed with it, so an impurity that was there during growth may be bonded otherwise. Our plane-wave PAW DFT code relaxed each charge at fixed volume and spin, first in r²SCAN (500 eV) from distorted starts and from the neighbouring charges' structures, and then in HSE06 (450 eV) from the best of those, at Γ. Spin–orbit coupling and zero-point motion are left out. Charged cells have Kumagai and Oba's correction, and vertical levels that of Gake et al., both in our own code, with the film's dielectric constants from perturbation theory in r²SCAN, at Γ in one to three of its cells.", "known_error": "In our tests, mostly on vacancies, H and main-group guests in oxides and nitrides, a site's thermodynamic level in HSE06 moved by 0.05 eV in VASP at the same structures (root mean square), by 0.2 in a cell four times as large, and by 0.2 with 60% more starts, which moved a mean of six sites by 0.1. Most hardly moved, and a few by 1 eV or more. Those starts moved HSE06's vertical levels by 0.4 eV, and formation energies in both HSE06 and r²SCAN by 0.2, apart from two sites in Si₃N₄. Where we compared them, HSE06's gaps of such cells lay from about 1.5 eV under measured ones (SiO₂ and AlN) to about 1 over (Nb₂O₅), so whether a level near an edge is in a real film's gap isn't settled.", "check_against_measurements": "In HSE06, eleven vertical levels in amorphous oxides were 0.9 eV from measured absorption, photoemission and detrapping energies (root mean square), which misses our bar of 0.6, though an absorption also has the attraction that these leave out. The error in a change was 1.2 eV, against 2.1 for predicting none. HSE06's thermodynamic levels in two silicate glasses failed against redox potentials in melts: under 80% of pairs were in order, and changes were worse than predicting none. A melt compensates each charge and these cells don't, and the errors follow the defect's charge, by about 1 eV for each unit.", "definitions": "A level is the Fermi level at which two relaxed charges are equal in energy, whatever barrier lies between them. A vertical level keeps the atoms of its first charge, and has no attraction between electron and hole. Each method's edges are its own highest filled and lowest empty levels of the same cell with nothing added. They can be tail states, and they and the film's own traps can lie on the miscoordinated atoms that a fast quench leaves. U is the level at which a charge gains an electron less that at which it loses one. It is given only at sites where every carrier is on or beside the defect, and the spin on the Zr changes in both steps with no bond between anions made or broken, so its mean needn't be the difference of the mean levels. A carrier counts as spread if under about half of it lies in a sphere of 15 atoms' volume. So small a cell can't hold a shallow, hydrogen-like state. A state with no unpaired electron is spin-restricted. Each method has its own state of each charge, which is the lowest that it found, except that one with a spread carrier has to be 0.7 eV lower to count, and one with a carrier trapped elsewhere 0.5 eV. Charges that weren't tried can be lower, as the film itself can trap further carriers. A bond is any contact within 0.45 Å of the covalent radii's sum that no third atom bridges at over 80°. Formation energies have the Fermi level at the method's own valence edge, and exchange atoms with ω-Zr and hcp Hf. They leave out what the glass itself gained, where undoing the defect shows a gain. If the Zr held all the change, its formal valence would be the charge plus 4.", "charges_tried": ["+1", "0", "−1"], "sites": 6, "levels": [{"charges": "+1/0", "above_valence_edge_in_hse06_ev": {"mean": 0.91, "standard_deviation": 0.16, "sites": 6}, "below_conduction_edge_in_hse06_ev": {"mean": 4.71, "standard_deviation": 0.15, "sites": 6}, "above_valence_edge_by_site_in_hse06_ev": [1.1, 0.64, 0.87, 1.01, 0.88, 0.96], "above_valence_edge_where_all_carriers_are_on_or_beside_the_defect_in_hse06_ev": {"mean": 0.64, "sites": 1}, "above_valence_edge_in_r2scan_ev": {"mean": 0.26, "standard_deviation": 0.15, "sites": 6}, "notes_on_hse06": ["At 5 of the 6 sites a carrier lies mainly on the film's atoms beyond the defect's first neighbours at charge +1, in a trap that the film has anyway or that the defect made.", "At 1 of the 6 sites the spin changes on the atoms beside the Zr, and hardly on the Zr itself."]}, {"charges": "0/−1", "above_valence_edge_in_hse06_ev": {"mean": 4.99, "standard_deviation": 0.14, "sites": 6}, "below_conduction_edge_in_hse06_ev": {"mean": 0.63, "standard_deviation": 0.07, "sites": 6}, "above_valence_edge_by_site_in_hse06_ev": [5.09, 4.73, 5.13, 4.96, 5.01, 5.03], "above_valence_edge_where_all_carriers_are_on_or_beside_the_defect_in_hse06_ev": {"mean": 5.03, "standard_deviation": 0.08, "sites": 3}, "above_valence_edge_in_r2scan_ev": {"mean": 4.14, "standard_deviation": 0.13, "sites": 6}, "notes_on_hse06": ["At 3 of the 6 sites a carrier lies mainly on the film's atoms beyond the defect's first neighbours at charge −1, in a trap that the film has anyway or that the defect made."]}], "vertical_levels": [{"from_charge": "+1", "to_charge": "0", "above_valence_edge_in_hse06_ev": {"mean": 2.37, "sites": 1}, "below_conduction_edge_in_hse06_ev": {"mean": 3.06, "sites": 1}, "above_valence_edge_by_site_in_hse06_ev": [null, 2.37, null, null, null, null], "notes_on_hse06": ["At 5 of the 6 sites there is no value, as a carrier lay away from the defect, the orbital nearest the gap wasn't the defect's, the changed state wasn't found on it, or a calculation failed. The mean leaves such sites out."]}, {"from_charge": "−1", "to_charge": "0", "above_valence_edge_in_hse06_ev": {"mean": 3.88, "standard_deviation": 0.1, "sites": 3}, "below_conduction_edge_in_hse06_ev": {"mean": 1.8, "standard_deviation": 0.06, "sites": 3}, "above_valence_edge_by_site_in_hse06_ev": [null, null, 3.99, 3.79, 3.85, null], "notes_on_hse06": ["At 3 of the 6 sites there is no value, as a carrier lay away from the defect, the orbital nearest the gap wasn't the defect's, the changed state wasn't found on it, or a calculation failed. The mean leaves such sites out."]}], "states_in_hse06": [{"charge": "+1", "sites_by_where_its_carriers_lie": {"some trapped elsewhere in the film": 5, "on or beside the defect": 1}, "sites_where_it_is_the_lowest_of_the_charges_tried_somewhere_in_the_gap": 6, "sites_by_unpaired_electrons": {"1": 6}, "sites_by_element_with_most_spin": {"O": 6}, "the_guests_spin_and_bonds_are_of": "the 1 of these sites with no carrier elsewhere", "spin_on_the_added_Zr_where_the_state_has_unpaired_electrons": {"mean": -0.01, "sites": 1}, "bonds_of_the_added_Zr": {"O": {"mean_number": 7.0, "mean_length_angstrom": 2.18}}, "formation_energy_in_r2scan_ev": {"mean": -0.1, "standard_deviation": 0.12, "sites": 6}}, {"charge": "0", "sites_where_it_is_the_lowest_of_the_charges_tried_somewhere_in_the_gap": 6, "sites_by_unpaired_electrons": {"0": 6}, "bonds_of_the_added_Zr": {"O": {"mean_number": 6.7, "mean_length_angstrom": 2.15}}, "formation_energy_in_r2scan_ev": {"mean": 0.16, "standard_deviation": 0.06, "sites": 6}}, {"charge": "−1", "sites_by_where_its_carriers_lie": {"some trapped elsewhere in the film": 3, "on or beside the defect": 3}, "sites_where_it_is_the_lowest_of_the_charges_tried_somewhere_in_the_gap": 6, "sites_by_unpaired_electrons": {"1": 6}, "sites_by_element_with_most_spin": {"Hf": 3, "Zr": 3}, "the_guests_spin_and_bonds_are_of": "the 3 of these sites with no carrier elsewhere", "spin_on_the_added_Zr_where_the_state_has_unpaired_electrons": {"mean": 0.39, "standard_deviation": 0.04, "sites": 3}, "bonds_of_the_added_Zr": {"O": {"mean_number": 6.7, "mean_length_angstrom": 2.18}}, "formation_energy_in_r2scan_ev": {"mean": 4.3, "standard_deviation": 0.18, "sites": 6}}], "film": {"cells": 6, "atoms_in_a_cell": {"Hf": 36, "O": 72}, "atoms_of_all_its_cells_by_number_of_bonds_in_r2scan": {"Hf": {"5": 4, "6": 77, "7": 113, "8": 20, "9": 2}, "O": {"2": 9, "3": 265, "4": 152, "5": 6}}, "density_in_r2scan_rvv10_g_per_cm3": 9.64, "static_dielectric_constant_in_r2scan": 19.14, "electronic_dielectric_constant_in_r2scan": 4.52, "gap_in_hse06_ev": 5.62, "gap_in_r2scan_ev": 4.49, "cells_found_to_trap_one_hole_stably_with_nothing_added_in_hse06": "6 of 6", "level_of_that_hole_above_valence_edge_in_hse06_ev": {"mean": 1.0, "standard_deviation": 0.14, "sites": 6}, "cells_found_to_trap_one_electron_stably_with_nothing_added_in_hse06": "5 of 5", "level_of_that_electron_above_valence_edge_in_hse06_ev": {"mean": 5.04, "standard_deviation": 0.13, "sites": 5}}, "run_times": ["a batch of r²SCAN relaxations in our DFT code, 55 runs (108 atoms): 15 to 689 s each on 16 vCPUs (AMD EPYC).", "a batch of HSE06 relaxations in our DFT code, 30 runs (108 atoms): 36 to 1,625 s each on 16 vCPUs (AMD EPYC).", "a batch of HSE06 single points in our DFT code, 4 runs (108 atoms): 46 to 63 s each on 16 vCPUs (AMD EPYC)."]}